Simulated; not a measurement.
{"formula": "Sr6Pd2O", "space_group": "P2_1/c", "property": "relaxed structure and formation energy", "method": {"name": "r²SCAN", "program": "dft", "known_error": "On alloys and other crystals with few anions or none in our tests, it missed measured formation enthalpies by 0.05 eV per atom and volumes by 1.5% on average. Its competing phases and elements may have used any of our builds. Put on one zero, their energies agreed within 0.13 meV per atom in nine of ten, but about one magnetic run in fifty ended in another state."}, "notes": ["A learned potential took the relaxation's first steps, and DFT finished it. No distortion of lower symmetry was looked for, except any that an order of spins or orbitals brings, so the crystal may be unstable against one.", "The hull is built from a list of measured and predicted phases of these elements, in the same method. Most of those were relaxed by a learned potential and then loosely by DFT, which in a few left the potential's cell as it was.", "In our tests the cohesive energies of 22 transition metals missed by 0.4 eV per atom on average, and a compound carries its elements' errors in proportion.", "The states at the Fermi level are averaged over about 0.1 eV.", "A label such as Sr1 counts that element's sites, in the structure's order.", "The formation energy is relative to fcc Sr (ferromagnetic in r²SCAN, unlike the real metal; the moments lower that metal by about 8 meV per Sr atom), fcc Pd (ferromagnetic in r²SCAN, unlike the real metal; the moments lower that metal by about 10 meV per Pd atom) and O₂ molecules.", "Our list of phases has no other structure of this formula, so none was compared."], "values": {"formation_energy_eV_per_atom": -0.92, "energy_above_hull_meV_per_atom": 57, "cohesive_energy_eV_per_atom": 3.34, "band_gap_eV": 0.0, "states_at_fermi_level_per_eV_per_atom": 0.32, "unenhanced_sommerfeld_coefficient_mJ_per_K2_per_mol_of_atoms": 0.76, "density_g_per_cm3": 4.34, "volume_Å3_per_atom": 32.1, "magnetic_order": "none", "dimensions_of_bonding": 3, "is_polar": false, "nearest_neighbours_Å": {"Sr–O": 2.57, "Sr–Pd": 3.05}, "neighbours": {"Sr1": "1 O at 2.57 Å and 2 Pd at 3.05 and 3.14 Å", "Sr2": "1 O at 2.75 Å and 3 Pd (1 at 3.20, 1 at 3.26 and 1 at 3.68 Å)", "Sr3": "1 O at 2.58 Å and 3 Pd (1 at 3.07, 1 at 3.27 and 1 at 3.55 Å)", "Pd": "8 Sr at 3.05 to 3.68 Å", "O": "6 Sr (2 at 2.57, 2 at 2.58 and 2 at 2.75 Å) [OSr₆ octahedron]"}, "shortest_distances_of_other_pairs_Å": {"Sr–Sr": 3.62}, "lowest_mixture_of_other_formulas": [{"formula": "Sr7Pd3", "space_group": "Pnma", "share_of_atoms": 0.667, "formation_energy_eV_per_atom": -0.425, "structure_is_by_analogy": true}, {"formula": "SrO", "space_group": "Fm-3m", "share_of_atoms": 0.222, "formation_energy_eV_per_atom": -2.976, "structure_is_from": "the Materials Project"}, {"formula": "Sr4Pd", "space_group": "I4/mmm", "share_of_atoms": 0.111, "formation_energy_eV_per_atom": -0.294, "structure_is_from": "OQMD"}], "energy_above_that_mixture_meV_per_atom": 57}, "structure": {"cell": {"a": 7.082, "b": 7.94, "c": 12.343, "beta": 123.63}, "sites": [["Sr", "4e", 0.1068, 0.0397, 0.2344], ["Sr", "4e", 0.2233, 0.6959, 0.0655], ["Sr", "4e", 0.3637, 0.1604, 0.0609], ["Pd", "4e", 0.2948, 0.1081, 0.7556], ["O", "2a", 0, 0, 0]], "relaxed_in": "r²SCAN", "before_relaxation": {"source": "a calculated one from the Alexandria database", "space_group": "P2_1/c", "cell": {"a": 7.095, "b": 8.009, "c": 12.368, "beta": 123.48}, "sites": [["Sr", "4e", 0.1071, 0.0378, 0.2352], ["Sr", "4e", 0.2236, 0.694, 0.0643], ["Sr", "4e", 0.3651, 0.1612, 0.0605], ["Pd", "4e", 0.2953, 0.1089, 0.7547], ["O", "2a", 0, 0, 0]]}}, "notes_on_the_results": {"notes": ["The relaxed crystal is itself among the listed phases, one from Alexandria.", "No moments survive from a start with parallel spins."]}, "run_times": {"relaxation_and_ground_state": ["The learned potential PET-MAD, first guess at the structure, which DFT may not use (18 atoms): 10 s on 4 vCPUs (AMD EPYC).", "r²SCAN single point (18 atoms, 24 k-points, spin-polarised): 79 s on 4 vCPUs (Intel Xeon).", "r²SCAN single point, 3 runs (18 atoms): from 6 s (60 k-points, light settings) to 50 s (60 k-points, spin-polarised, light settings) on 16 vCPUs (AMD EPYC), summing to 85 s.", "r²SCAN relaxation (18 atoms, 72 k-points, 4 steps): 11 s on 16 vCPUs (AMD EPYC).", "r²SCAN single point with band energies (18 atoms, 90 k-points, bands at 159 k-points): 20 s on 16 vCPUs (AMD EPYC).", "Together these used 37 vCPU-minutes."]}}